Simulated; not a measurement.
{"material": "amorphous Sn₃₈Zn₃₄Ga₂₈ oxide", "family": "amorphous oxide semiconductors", "design": {"base": "Sn", "second": "Ga", "second_percent": 28, "third": "Zn", "third_percent": 34, "fourth": null, "fourth_percent": 0}, "nominal_atomic_percent": {"Ga": 11.11, "O": 60.32, "Sn": 15.08, "Zn": 13.49}, "method": "One cell of this glass, which learned potentials quenched from the melt and DFT then relaxed. One cell's values scatter about the glass's. Springs kept the hot anions from pairing. So fast a quench leaves more disorder than a real glass has, and the composition may really crystallise or unmix. VASP then calculated the cells in r²SCAN+rVV10 at one k-point, without spin. A cell counts as relaxed if no force is over 0.15 eV/Å. A learned potential proposes how the ions follow a strain or a field, and directions in which it slides are pinned. That can leave one cell's modulus a fifth too high. The moduli are Voigt's averages, an upper bound. Neighbours are counted within 1.32 times the cation's usual distance to its three nearest anions, and their means are over the cations. The mean bond length averages each kind of bond's median. The formation energy is from the elements' crystals and molecules, whose runs had their own cutoff and k-meshes, with no correction. The electrons' responses are plain r²SCAN's. The spectrum is of independent electrons on a finer mesh, with the empty bands raised by HSE06's shift. Tauc's line is fitted where α is 30,000 to 200,000 per cm, and no gap is given where it ends well below the cells' lowest transitions. The index is at 633 nm, from ε∞ in a finite field, with that spectrum's dispersion.", "check_against_measurements": {"summary": "Against measurements on dense films and bulk glasses of oxides and oxynitrides, this method's mean error, and its root-mean-square error in a change, were: density 1% low and 5% (45 cases); Young's modulus 18% low and 21% (29 cases); index 1% high and 3% (34 cases); dielectric constant κ 3% low and 37% (76 cases); Tauc gap 13% low and 23% (31 cases, and 1 with no value). Over amorphous materials of all sorts, they were 1% high and 2% for 50 bond lengths, and 1% high and 13% for 53 coordination numbers. No formation energy or thermal conductivity was compared.", "properties": {"density": {"bar": "met", "least_change_taken_as_resolved": "12%"}, "Young's modulus": {"bar": "missed, with an error in a change of 21% (23% among films), against a bar of 11% and 64% for predicting no change", "least_change_taken_as_resolved": "26%"}, "refractive index": {"bar": "missed, with an error in a change of 4.1% among films, against a bar of 3.5% and 19% for predicting no change", "least_change_taken_as_resolved": "7%"}, "dielectric constant κ": {"bar": "missed, with an error in a change of 37% (45% among films), against a bar of 15% and 90% for predicting no change", "least_change_taken_as_resolved": "57%"}, "mean bond length": {"bar": "missed, with an error in a change of 2.7% among films, against a bar of 2% and 22% for predicting no change", "least_change_taken_as_resolved": "4%"}, "mean coordination number": {"bar": "missed, with an error in a change of 13% (15% among films), against a bar of 10% and 69% for predicting no change", "least_change_taken_as_resolved": "17%"}}}, "atoms_in_the_cell": {"Ga": 12, "O": 61, "Sn": 15, "Zn": 13}, "density_g_per_cm3": 6.013, "youngs_modulus_gpa": 128.249, "mean_coordination": 5.075, "mean_bond_length_angstrom": 2.012, "formation_energy_ev_per_atom": -1.781, "bulk_modulus_gpa": 111.845, "shear_modulus_gpa": 48.992, "failures": [], "structure_from_the_learned_potential": {"cubic_cell_side_angstrom": 10.705, "positions_angstrom": {"Ga": [[9.365, 5.288, 0.024], [0.857, 7.375, 0.64], [7.375, 4.599, 8.898], [1.632, 5.453, 3.228], [1.502, 1.717, 2.825], [10.461, 10.14, 1.302], [10.096, 0.59, 4.352], [2.651, 7.205, 8.73], [4.725, 6.497, 2.712], [5.383, 6.705, 7.813], [10.704, 4.319, 8.364], [2.729, 4.652, 7.548]], "O": [[6.029, 0.455, 1.579], [5.824, 5.509, 9.137], [1.745, 8.249, 9.987], [3.739, 6.255, 7.018], [8.86, 0.95, 7.055], [6.88, 1.944, 5.313], [3.051, 2.862, 0.016], [7.119, 9.21, 6.233], [2.794, 5.451, 9.383], [7.953, 7.277, 3.976], [7.736, 2.746, 2.467], [2.965, 9.432, 4.513], [7.714, 4.392, 0.04], [7.177, 3.307, 7.595], [2.504, 3.889, 5.789], [1.001, 5.579, 7.45], [8.364, 10.526, 3.858], [9.715, 7.514, 6.271], [9.468, 2.271, 4.492], [0.727, 10.57, 8.087], [1.513, 5.867, 1.423], [5.701, 2.664, 0.009], [8.7, 1.656, 9.935], [0.367, 0.16, 2.848], [8.274, 4.531, 4.955], [0.482, 8.553, 1.956], [5.384, 10.473, 4.125], [4.219, 1.941, 5.219], [1.633, 7.105, 4.512], [10.324, 3.164, 6.919], [1.645, 3.07, 8.286], [9.228, 5.388, 1.921], [0.066, 4.086, 10.271], [10.656, 2.697, 2.081], [5.348, 4.335, 5.37], [4.407, 9.012, 6.801], [4.857, 5.33, 0.992], [3.722, 0.276, 9.939], [3.45, 5.487, 3.553], [9.123, 9.268, 8.463], [10.455, 9.667, 5.246], [7.134, 7.369, 0.461], [4.412, 8.033, 1.769], [0.174, 4.906, 4.169], [2.302, 3.369, 2.92], [3.021, 0.62, 2.194], [4.235, 3.425, 8.044], [6.421, 5.509, 2.925], [5.075, 7.205, 4.527], [9.853, 7.131, 10.556], [5.093, 2.757, 2.701], [1.932, 8.115, 7.209], [1.197, 1.326, 4.752], [6.748, 9.866, 9.418], [9.074, 5.226, 8.724], [4.491, 7.812, 9.13], [8.719, 9.891, 0.818], [2.859, 0.88, 7.104], [6.861, 6.479, 6.833], [0.506, 0.501, 0.02], [5.551, 0.735, 7.387]], "Sn": [[7.363, 10.526, 7.605], [4.29, 1.543, 0.969], [5.468, 2.718, 6.651], [1.494, 2.245, 6.435], [6.694, 5.871, 4.973], [8.553, 8.782, 5.024], [8.528, 2.823, 6.148], [3.34, 7.659, 5.566], [4.139, 10.693, 5.752], [8.344, 8.52, 10.152], [3.842, 3.609, 4.155], [9.417, 3.858, 3.228], [0.112, 8.908, 7.213], [6.353, 3.954, 1.486], [6.716, 1.127, 3.448]], "Zn": [[4.717, 9.755, 8.772], [10.132, 2.302, 0.323], [7.878, 6.775, 2.139], [9.918, 0.673, 8.885], [1.196, 8.964, 3.736], [1.878, 10.233, 9.752], [4.207, 9.665, 2.769], [0.205, 6.046, 5.734], [3.159, 1.894, 8.883], [7.348, 0.755, 0.2], [1.905, 4.363, 0.267], [4.456, 4.278, 9.949], [5.208, 7.128, 0.124]]}}, "structure_relaxed_by_dft": {"cubic_cell_side_angstrom": 10.706, "positions_angstrom": {"Ga": [[9.357, 5.29, 0.02], [0.84, 7.377, 0.636], [7.368, 4.638, 8.868], [1.627, 5.465, 3.233], [1.502, 1.709, 2.826], [10.443, 10.136, 1.307], [10.102, 0.581, 4.367], [2.636, 7.21, 8.721], [4.728, 6.478, 2.702], [5.378, 6.758, 7.797], [0.008, 4.318, 8.367], [2.737, 4.649, 7.541]], "O": [[6.008, 0.419, 1.597], [5.813, 5.554, 9.136], [1.702, 8.265, 9.962], [3.742, 6.255, 7.004], [8.869, 0.948, 7.034], [6.888, 1.945, 5.305], [3.1, 2.885, 0.02], [7.132, 9.186, 6.28], [2.791, 5.453, 9.383], [7.952, 7.278, 3.981], [7.739, 2.724, 2.461], [2.975, 9.432, 4.513], [7.692, 4.406, 0.025], [7.173, 3.311, 7.587], [2.505, 3.854, 5.79], [1.011, 5.586, 7.451], [8.364, 10.507, 3.873], [9.709, 7.508, 6.297], [9.466, 2.264, 4.492], [0.741, 10.608, 8.049], [1.523, 5.875, 1.421], [5.755, 2.598, 0.015], [8.689, 1.675, 9.907], [0.366, 0.152, 2.854], [8.27, 4.522, 4.949], [0.458, 8.541, 1.969], [5.406, 10.455, 4.143], [4.231, 1.925, 5.198], [1.629, 7.103, 4.507], [10.329, 3.157, 6.922], [1.659, 3.067, 8.297], [9.22, 5.375, 1.926], [0.069, 4.089, 10.278], [10.655, 2.691, 2.08], [5.348, 4.328, 5.357], [4.429, 8.993, 6.798], [4.849, 5.303, 0.993], [3.712, 0.283, 9.957], [3.451, 5.486, 3.576], [9.148, 9.295, 8.496], [10.461, 9.662, 5.265], [7.112, 7.387, 0.474], [4.394, 8.014, 1.759], [0.168, 4.899, 4.175], [2.296, 3.372, 2.907], [3.028, 0.618, 2.214], [4.256, 3.435, 8.042], [6.429, 5.498, 2.918], [5.085, 7.2, 4.523], [9.821, 7.147, 10.576], [5.086, 2.76, 2.69], [1.933, 8.122, 7.19], [1.205, 1.315, 4.761], [6.736, 9.874, 9.417], [9.085, 5.241, 8.715], [4.469, 7.834, 9.133], [8.691, 9.924, 0.833], [2.896, 0.882, 7.11], [6.872, 6.441, 6.84], [0.49, 0.505, 0.016], [5.56, 0.739, 7.381]], "Sn": [[7.371, 10.544, 7.617], [4.291, 1.539, 0.986], [5.468, 2.716, 6.634], [1.49, 2.214, 6.458], [6.694, 5.862, 4.968], [8.555, 8.77, 5.047], [8.531, 2.826, 6.149], [3.342, 7.654, 5.549], [4.152, 10.68, 5.752], [8.315, 8.553, 10.172], [3.834, 3.595, 4.15], [9.418, 3.85, 3.23], [0.112, 8.914, 7.226], [6.361, 3.94, 1.486], [6.734, 1.1, 3.449]], "Zn": [[4.713, 9.777, 8.78], [10.117, 2.302, 0.32], [7.884, 6.783, 2.136], [9.926, 0.678, 8.887], [1.207, 8.977, 3.73], [1.869, 10.252, 9.741], [4.255, 9.653, 2.755], [0.207, 6.051, 5.735], [3.188, 1.904, 8.889], [7.286, 0.848, 0.179], [1.912, 4.355, 0.285], [4.462, 4.301, 9.934], [5.195, 7.113, 0.11]]}}, "run_times": ["melt and quench on the learned potential PET-MAD-S 1.6 (with VASP's single points, to correct its pressure), 6 runs (96 to 103 atoms): 2,123 to 4,684 s each on 16 vCPUs (AMD EPYC, Intel Xeon).", "r²SCAN+rVV10 relaxation in VASP, 6 runs (96 to 103 atoms): 1,017 to 2,781 s each on 16 vCPUs (AMD EPYC, Intel Xeon).", "r²SCAN response to a field in VASP, 4 runs (96 to 103 atoms): 2,172 to 4,005 s each on 16 vCPUs (AMD EPYC).", "r²SCAN+rVV10 force constants in VASP, 4 runs (96 to 103 atoms): 1,193 to 2,295 s each on 16 vCPUs (AMD EPYC, Intel Xeon).", "r²SCAN+rVV10 elastic constants in VASP, 6 runs (96 to 103 atoms): 2,388 to 3,957 s each on 16 vCPUs (AMD EPYC, Intel Xeon).", "HSE06 levels in VASP, 4 runs (96 to 103 atoms): 274 to 422 s each on 16 vCPUs (AMD EPYC, Intel Xeon).", "r²SCAN optical spectrum in VASP, 4 runs (96 to 103 atoms): 1,122 to 2,092 s each on 16 vCPUs (AMD EPYC, Intel Xeon)."]}